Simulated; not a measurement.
{"formula": "Fe5O3F7", "space_group": "C2", "property": "electric field gradients and quadrupole couplings", "method": {"name": "r²SCAN+U (U = 2.5 eV on Fe)", "program": "dft", "known_error": "In our tests on 74 crystals, none a known magnet or with a U, 83 quadrupole couplings lay typically 10% from the measured ones, but small ones can be far off, and in four salts with nearly degenerate d orbitals Fe's Mössbauer splittings were mostly 1.6 to 3 times too large."}, "notes": ["The gradients are for atoms at rest. Vzz is the tensor's principal value of largest size. A coupling is the size of eQVzz/h, for the isotope's tabulated quadrupole moment Q (Stone, IAEA, INDC(NDS)-0833, 2021). A site's number counts its element's sites in the structure's order.", "The gradients are those of the magnetic state, whose order, uneven filling of the orbitals or slight distortion can give a site a gradient or an asymmetry that the structure's symmetry forbids. Where it makes a site's atoms differ, the largest is given. An NQR line leaves out the hyperfine field of that order, which would split it.", "The remaining notes are on the crystal's structure and ground state.", "In our tests on five chlorides and bromides, the gap in r²SCAN with a U was up to 1.5 eV too narrow. We have tested no fluoride, whose gap may be several eV too narrow.", "r²SCAN+U can choose the wrong magnetic order, or give one to a crystal that really has none."], "caution": "Some of these results are doubtful; see the notes after them.", "values": {"sites": {"Fe1": {"Vzz_1e21_V_per_m2": -13.2, "asymmetry": 0.7}, "Fe2": {"Vzz_1e21_V_per_m2": -8.23, "asymmetry": 0.28}, "Fe3": {"Vzz_1e21_V_per_m2": 14.5, "asymmetry": 0.1}, "Fe4": {"Vzz_1e21_V_per_m2": -7.23, "asymmetry": 0.48}, "Fe5": {"Vzz_1e21_V_per_m2": 9.16, "asymmetry": 0.79}, "Fe6": {"Vzz_1e21_V_per_m2": 16.2, "asymmetry": 0.47}, "O1": {"Vzz_1e21_V_per_m2": -4.5, "asymmetry": 0.47, "Vzz_axis": "along a", "isotope": "17O", "quadrupole_coupling_size_MHz": 2.78, "highest_NQR_line_MHz": 0.803}, "O2": {"Vzz_1e21_V_per_m2": -4.62, "asymmetry": 0.72, "Vzz_axis": "at 88° to its shortest bond (to Fe)", "isotope": "17O", "quadrupole_coupling_size_MHz": 2.86, "highest_NQR_line_MHz": 0.792}, "O3": {"Vzz_1e21_V_per_m2": -5.03, "asymmetry": 0.24, "Vzz_axis": "at 89° to its shortest bond (to Fe)", "isotope": "17O", "quadrupole_coupling_size_MHz": 3.11, "highest_NQR_line_MHz": 0.923}, "F1": {"Vzz_1e21_V_per_m2": -6.92, "asymmetry": 0.74}, "F2": {"Vzz_1e21_V_per_m2": -7.16, "asymmetry": 0.67}, "F3": {"Vzz_1e21_V_per_m2": -6.87, "asymmetry": 0.46}, "F4": {"Vzz_1e21_V_per_m2": -7.29, "asymmetry": 0.98}, "F5": {"Vzz_1e21_V_per_m2": -7.97, "asymmetry": 0.77}, "F6": {"Vzz_1e21_V_per_m2": -7.67, "asymmetry": 0.33}, "F7": {"Vzz_1e21_V_per_m2": -8.08, "asymmetry": 0.71}, "F8": {"Vzz_1e21_V_per_m2": 6.83, "asymmetry": 0.93}}}, "structure": {"cell": {"a": 6.713, "b": 6.588, "c": 15.586, "beta": 90.16}, "sites": [["Fe", "2a", 0, 0, 0], ["Fe", "2b", 0, 0.4805, 0.5], ["Fe", "4c", 0.0016, 0.0227, 0.6015], ["Fe", "4c", 0.0021, 0.481, 0.2992], ["Fe", "4c", 0.0093, 0.0284, 0.1923], ["Fe", "4c", 0.0333, 0.4997, 0.895], ["O", "4c", 0.0006, 0.3223, 0.4], ["O", "4c", 0.0024, 0.3062, 0.7941], ["O", "4c", 0.1791, 1.0021, 0.0968], ["F", "2a", 0, 0.2997, 0], ["F", "2a", 0, 0.7003, 0], ["F", "4c", -0.0002, 0.7127, 0.4006], ["F", "4c", 0.0056, 0.7168, 0.7888], ["F", "4c", 0.2014, 0.0107, 0.7075], ["F", "4c", 0.2083, 0.0042, 0.9009], ["F", "4c", 0.2014, 0.0096, 0.294], ["F", "4c", 0.2078, 0.0176, 0.4998]], "relaxed_in": "r²SCAN+U (U = 2.5 eV on Fe)", "starting_structure": "a calculated one from the Materials Project"}, "ground_state": {"method": "r²SCAN+U", "program": "dft", "energy_above_hull_meV_per_atom": 36, "magnetic_order": "ferrimagnetic", "kind_of_order_is_decided_in_this_method": false}, "notes_on_the_results": {"notes": ["By Löwdin's projections, O1's p orbital along the axis of Vzz holds 1.81 electrons, and the two across it 1.70 each on average; O2's p orbital along the axis of Vzz holds 1.79 electrons, and the two across it 1.69 each on average; O3's p orbital along the axis of Vzz holds 1.81 electrons, and the two across it 1.70 each on average. These counts move charge from anions to cations, so they compare only between sites with like neighbours, and to about 0.03 electron. In our tests an imbalance of under 0.2 electron followed the gradient poorly.", "Where the asymmetry is near 1, Vzz's sign and axis say little.", "The remaining notes are on the crystal's structure and ground state.", "The magnetic order is undecided, since the lowest states are too close to rank with confidence.", "The gap depends on the order: in r²SCAN+U and on the same k-points, another state, with opposed spins and no net moment, has a gap that is 0.06 eV narrower.", "The electrons with a U may settle in several states, and this is the lowest that a search found in this cell."]}, "run_times": {"this_property": ["r²SCAN+U single point with electric field gradients (30 atoms, 120 k-points, spin-polarised): 82 s on 16 vCPUs (AMD EPYC).", "r²SCAN+U single point (30 atoms, 120 k-points, spin-polarised): 5.5 min on 16 vCPUs (Intel Xeon).", "Together these used 1.8 vCPU-hours."]}}